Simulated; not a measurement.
{"formula": "Ca2VO3", "space_group": "P-3m1", "property": "magnetic ground state among collinear orders", "method": {"name": "r²SCAN+U (U = 1 eV on V)", "program": "dft", "known_error": "On oxides and halides with a U in our tests, it told rightly whether a magnet has a net moment or is an antiferromagnet in 158 of 184, missed measured ordered moments by 0.3 μB on average, and gave an order to 10 of 11 that really have none. Its competing phases and elements may have used one too. Put on one zero, their energies agreed within 0.13 meV per atom in nine of ten, but about one magnetic run in fifty ended in another state."}, "notes": ["The moments are spins alone, and a site's is that within a sphere whose radius is about 0.4 of its atom's shortest bond.", "In our tests on oxides, the gap in r²SCAN with a U missed measured ones by 0.5 eV on average, and was about as often too wide as too narrow."], "caution": "Some of these results are doubtful; see the notes after them.", "structure": {"cell": {"a": 3.285, "c": 7.888}, "sites": [["Ca", "2d", "1/3", "2/3", 0.3215], ["V", "1a", 0, 0, 0], ["O", "1b", 0, 0, 0.5], ["O", "2d", "1/3", "2/3", 0.8547]], "relaxed_in": "r²SCAN+U (U = 1 eV on V)", "starting_structure": "a calculated one from the Open Quantum Materials Database"}, "values": {"magnetic_order": "antiferromagnetic", "kind_of_order_is_decided_in_this_method": true, "net_moment_μB_per_formula_unit": 0.0, "site_moments_μB": {"V": [2.22, -2.22]}, "list_of_orders": [{"order": "the ground state's order (spins opposed in 2/3 of the V–V pairs at 3.31 Å, 1/3 at 5.73 Å and none at 7.84 Å)", "energy_meV_per_magnetic_atom": -91}, {"order": "spins opposed in 2/3 of the V–V pairs at 3.31 Å, 1/3 at 5.73 Å and half at 7.84 Å", "energy_meV_per_magnetic_atom": -91}, {"order": "spins opposed in 2/3 of the V–V pairs at 3.31 Å, 1/3 at 5.73 Å and all at 7.84 Å", "energy_meV_per_magnetic_atom": -91}, {"order": "spins opposed in 2/3 of the V–V pairs at 3.31 Å, 2/3 at 5.73 Å and none at 7.84 Å", "energy_meV_per_magnetic_atom": -90}, {"order": "parallel spins", "energy_meV_per_magnetic_atom": 0}]}, "ground_state": {"method": "r²SCAN+U", "program": "dft", "energy_above_hull_meV_per_atom": 27}, "notes_on_the_results": {"notes": ["By their coarse meshes of k-points, the list's energies can be several meV off.", "The lowest calculated mixture of competing phases rests on the fitted energy of V, with which that metal's compounds are usually off by 0.1 eV for each of its atoms, and seldom by over 0.3. Alloys and other metal-rich compounds of V are left out in r²SCAN+U, and one of them might lower the mixture.", "Spins are opposed in 2/3 of the V–V pairs at 3.29 Å. The spins form (110) layers 1.6 Å apart, two up and two down.", "This is the lowest state found from ten collinear starts. The list's distances and energies, per V, are from rougher runs with fewer k-points, on the structure relaxed from parallel spins. With the two compared states relaxed and with the full k-points, this state lies 101 meV per V below parallel spins. The list leaves out further states, from −90 up.", "By our own fit to the orders' energies, the V–V pairs at 3.31 Å favour opposed spins, yet this order has 1/3 of them parallel. So a non-collinear order, which this search leaves out, is likely to be lower.", "In its magnetic order, a distortion shifts atoms by up to 0.03 Å, which is averaged out in the structure that is given."]}}